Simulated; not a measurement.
{"formula": "ZrCu5", "space_group": "F-43m", "property": "surface energy and work function", "of": {"face": "(1 0 0)", "termination": "half a plane of Cu, with 2 Cu at 0.86 Å beneath it as cut"}, "method": {"name": "r²SCAN on a slab", "program": "dft", "known_error": "In our r²SCAN tests, work functions were 0.2 eV too low on average and up to 0.7 (37 faces of 16 crystals), and five elements' mean surface energies within 21% of measurement; compounds' are untested."}, "notes": ["The surface stress is rough: in our test on one face of a metal, it went from 0.8 to 1.9 N/m with the mesh and the thickness.", "The cut leaves half of one plane on each side, and a face that ends in a whole plane can have very different values.", "The cut breaks 42.9 Cu–Cu (2.43 to 2.83 Å) and 25.8 Zr–Cu (2.83 to 2.96 Å) bonds per nm², for the two new faces together.", "The slab is bare and stoichiometric. A learned potential (PET-OMat) chose its cut and starting positions, from which r²SCAN relaxed it. A reconstruction may have been missed, and no other thickness was tried."], "structure": {"cell": {"a": 6.824}, "sites": [["Zr", "4a", 0, 0, 0], ["Cu", "4c", 0.25, 0.25, 0.25], ["Cu", "16e", 0.6241, 0.6241, 0.6241]], "relaxed_in": "r²SCAN", "starting_structure": "a calculated one from the Materials Project", "slab": {"atoms": 60, "thickness_A": 17.1, "surface_cell": {"a": 6.82, "b": 6.82, "gamma": 90.0}}}, "values": {"surface_energy_J_per_m2": 1.78, "work_function_eV": 4.62, "tensile_surface_stress_averaged_over_directions_N_per_m": 1.6, "outer_atoms_move_out_from_slab_middle_A": {"Cu": -0.42}}, "ground_state": {"method": "r²SCAN", "program": "dft", "energy_above_hull_meV_per_atom": 1, "magnetic_order": "none"}, "notes_on_the_results": {"notes": ["Another cut of this face gives 1.81 J/m², as the mean of its two sides."]}, "run_times": {"this_property": ["The learned potential PET-OMat, first guess at the structure, which DFT may not use (6 atoms): 7 s on 4 vCPUs (Intel Xeon).", "The learned potential PET-OMat, screening and relaxations of candidate slabs, 3 runs (at most 112 atoms): from 47 s (1 face) to 3.1 min (7 faces) on 16 vCPUs, summing to 4.7 min.", "r²SCAN relaxation in a fixed cell, 6 runs (cell with vacuum): from 32 s (30 atoms, 64 k-points, 4 steps) to 1.9 min (30 atoms, 48 k-points, 4 steps) on 16 vCPUs, summing to 7.2 min.", "r²SCAN single point, 8 runs: from 24 s (12 atoms, 1,216 k-points) to 3.9 min (60 atoms, 64 k-points, cell with vacuum) on 16 vCPUs, summing to 16 min.", "r²SCAN single point, 3 runs (6 atoms): from 2.8 min (2,736 k-points) to 4.7 min (2,592 k-points) on 4 vCPUs (Intel Xeon), summing to 11 min.", "Together these used 8.3 vCPU-hours.", "These runs were for 6 cuts of its faces together."]}}